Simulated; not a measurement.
{"material": "amorphous In₀.₈Nb₀.₂O₁.₇ on 4H-SiC", "family": "amorphous insulators on GaN and silicon carbide", "design": {"channel": "4H-SiC", "host": "In", "guest": "Nb", "share": 0.2, "nitrogen": 0}, "what": "one periodic stack of amorphous In₀.₈Nb₀.₂O₁.₇ and 4H-SiC(0001), with two interfaces", "formula": "In32Nb8C120H24O80Si120", "method": "Quenched from the melt with the learned potential PET-MAD, and partly relaxed in r²SCAN with the channel's inner planes held. The barriers use this stack's line-up, HSE06 edges for the channel, and dielectric-dependent PBE0 edges for the vibrating glass. The channel is two mirrored halves, whose backs are capped with hydrogen and face each other across a gap.", "check_against_measurements": {"summary": "Barriers for holes were compared with 18 photoemission values from three groups, mostly of simple oxides on GaN. A change of insulator within one group's values was 0.63 eV off, against 1.03 eV for predicting no change, but among the metal oxides alone it was hardly better than predicting no change. Barriers for electrons failed the same check (1.6 eV off, no better than no change), and oxynitrides, the interface's own dipole and the other properties are unchecked.", "properties": {"barrier for holes": {"bar": "missed, with an error in a change of 0.63 eV, where 0.5 was allowed and predicting no change gives 1.03", "least_change_taken_as_resolved": "0.65 eV"}}, "failed": {"barrier for electrons": "an error in a change of 1.63 eV, against a bar of 0.50 and 1.60 for predicting no change"}}, "known_limit": "Against 12 measured cases on GaN and SiC, ten of this method's conduction edges were within about 0.8 eV, as often high as low. MgO's was about 3 eV too low, and that of an oxide of Al and Ti 1.5 eV too high. So a change in the barrier for electrons between insulators was no better than predicting none.", "caveats": ["By our own rule, a cell is partly crystallised if its cations' strongest Bragg peak is over half a perfect crystal's. Glassy ones have 0.15 to 0.4 of it, and some lie between.", "The hybrid's gaps of these glasses can miss those of real films by about 2 eV either way. Silica's is 9.9 eV against a measured 8.9 (Afanas'ev and Stesmans, 2000), and MgO's barriers on GaN are 2.3 eV for holes and 0.1 for electrons, against a measured 1.2 and 2.8 (Supardan and colleagues, 2019)."], "quench_ps": 13.8, "partly_crystallised": false, "strongest_bragg_peak_of_the_cations": 0.254, "barriers_ev": {"electrons": -1.677, "holes": 2.044}, "r2scan_gap_at_one_k_point_ev": 1.004, "largest_force_left_ev_angstrom": 0.133, "structure_from_learned_potential": {"lattice_angstrom": [[9.228, 5.328, 0.0], [-9.228, 5.328, 0.0], [0.0, 0.0, 46.578]], "sites_fractional": [["Si", 0.0005, 0.5046, 0.5894], ["Si", 0.1665, 0.8385, 0.5897], ["Si", 0.9993, 0.0044, 0.5884], ["Si", 0.1666, 0.3357, 0.5877], ["Si", 0.3378, 0.6731, 0.591], ["Si", 0.3332, 0.1703, 0.5891], ["Si", 0.5009, 0.5021, 0.587], ["Si", 0.6709, 0.8388, 0.5888], ["Si", 0.4986, 0.0016, 0.5888], ["Si", 0.6693, 0.3389, 0.5869], ["Si", 0.8311, 0.6678, 0.5887], ["Si", 0.8335, 0.1685, 0.5881], ["C", 0.1697, 0.6711, 0.5767], ["C", 0.3328, 0.0025, 0.5753], ["C", 0.1666, 0.1693, 0.5747], ["C", 0.3337, 0.505, 0.5754], ["C", 0.5015, 0.8358, 0.5759], ["C", 0.5002, 0.3352, 0.5743], ["C", 0.6672, 0.6706, 0.5748], ["C", 0.8339, 0.0034, 0.5743], ["C", 0.6663, 0.1683, 0.575], ["C", 0.8364, 0.5048, 0.5743], ["C", 0.9993, 0.836, 0.5755], ["C", 0.9995, 0.3369, 0.5752], ["Si", 0.1675, 0.6675, 0.5352], ["Si", 0.333, 0.0003, 0.5348], ["Si", 0.1666, 0.1668, 0.5344], ["Si", 0.3332, 0.5014, 0.5346], ["Si", 0.4999, 0.8333, 0.5349], ["Si", 0.4997, 0.3333, 0.5342], ["Si", 0.6671, 0.6676, 0.5344], ["Si", 0.8334, 0.0004, 0.5342], ["Si", 0.6664, 0.1666, 0.5344], ["Si", 0.8343, 0.5011, 0.5342], ["Si", 0.9999, 0.8337, 0.5348], ["Si", 0.9996, 0.334, 0.5345], ["C", 0.1667, 0.5, 0.5209], ["C", 0.3333, 0.8333, 0.5209], ["C", 0.1667, 1.0, 0.5209], ["C", 0.3333, 0.3333, 0.5209], ["C", 0.5, 0.6667, 0.5209], ["C", 0.5, 0.1667, 0.5209], ["C", 0.6667, 0.5, 0.5209], ["C", 0.8333, 0.8333, 0.5209], ["C", 0.6667, 1.0, 0.5209], ["C", 0.8333, 0.3333, 0.5209], ["C", 0.0, 0.6667, 0.5209], ["C", 0.0, 0.1667, 0.5209], ["Si", 0.1667, 0.5, 0.4802], ["Si", 0.3333, 0.8333, 0.4802], ["Si", 0.1667, 1.0, 0.4802], ["Si", 0.3333, 0.3333, 0.4802], ["Si", 0.5, 0.6667, 0.4802], ["Si", 0.5, 0.1667, 0.4802], ["Si", 0.6667, 0.5, 0.4802], ["Si", 0.8333, 0.8333, 0.4802], ["Si", 0.6667, 1.0, 0.4802], ["Si", 0.8333, 0.3333, 0.4802], ["Si", 0.0, 0.6667, 0.4802], ["Si", 0.0, 0.1667, 0.4802], ["C", 0.1667, 0.6667, 0.4667], ["C", 0.3333, 0.0, 0.4667], ["C", 0.1667, 0.1667, 0.4667], ["C", 0.3333, 0.5, 0.4667], ["C", 0.5, 0.8333, 0.4667], ["C", 0.5, 0.3333, 0.4667], ["C", 0.6667, 0.6667, 0.4667], ["C", 0.8333, 0.0, 0.4667], ["C", 0.6667, 0.1667, 0.4667], ["C", 0.8333, 0.5, 0.4667], ["C", 0.0, 0.8333, 0.4667], ["C", 0.0, 0.3333, 0.4667], ["Si", 0.1667, 0.6667, 0.4262], ["Si", 0.3333, 0.0, 0.4262], ["Si", 0.1667, 0.1667, 0.4262], ["Si", 0.3333, 0.5, 0.4262], ["Si", 0.5, 0.8333, 0.4262], ["Si", 0.5, 0.3333, 0.4262], ["Si", 0.6667, 0.6667, 0.4262], ["Si", 0.8333, 0.0, 0.4262], ["Si", 0.6667, 0.1667, 0.4262], ["Si", 0.8333, 0.5, 0.4262], ["Si", 0.0, 0.8333, 0.4262], ["Si", 0.0, 0.3333, 0.4262], ["C", 1.0, 0.5, 0.4128], ["C", 0.1667, 0.8333, 0.4128], ["C", 0.0, 0.0, 0.4128], ["C", 0.1667, 0.3333, 0.4128], ["C", 0.3333, 0.6667, 0.4128], ["C", 0.3333, 0.1667, 0.4128], ["C", 0.5, 0.5, 0.4128], ["C", 0.6667, 0.8333, 0.4128], ["C", 0.5, 1.0, 0.4128], ["C", 0.6667, 0.3333, 0.4128], ["C", 0.8333, 0.6667, 0.4128], ["C", 0.8333, 0.1667, 0.4128], ["Si", 1.0, 0.5, 0.3721], ["Si", 0.1667, 0.8333, 0.3721], ["Si", 0.0, 0.0, 0.3721], ["Si", 0.1667, 0.3333, 0.3721], ["Si", 0.3333, 0.6667, 0.3721], ["Si", 0.3333, 0.1667, 0.3721], ["Si", 0.5, 0.5, 0.3721], ["Si", 0.6667, 0.8333, 0.3721], ["Si", 0.5, 1.0, 0.3721], ["Si", 0.6667, 0.3333, 0.3721], ["Si", 0.8333, 0.6667, 0.3721], ["Si", 0.8333, 0.1667, 0.3721], ["C", 0.1667, 0.6667, 0.3586], ["C", 0.3333, 0.0, 0.3586], ["C", 0.1667, 0.1667, 0.3586], ["C", 0.3333, 0.5, 0.3586], ["C", 0.5, 0.8333, 0.3586], ["C", 0.5, 0.3333, 0.3586], ["C", 0.6667, 0.6667, 0.3586], ["C", 0.8333, 0.0, 0.3586], ["C", 0.6667, 0.1667, 0.3586], ["C", 0.8333, 0.5, 0.3586], ["C", 0.0, 0.8333, 0.3586], ["C", 0.0, 0.3333, 0.3586], ["H", 0.1667, 0.6667, 0.3356], ["H", 0.3333, 0.0, 0.3356], ["H", 0.1667, 0.1667, 0.3356], ["H", 0.3333, 0.5, 0.3356], ["H", 0.5, 0.8333, 0.3356], ["H", 0.5, 0.3333, 0.3356], ["H", 0.6667, 0.6667, 0.3356], ["H", 0.8333, 0.0, 0.3356], ["H", 0.6667, 0.1667, 0.3356], ["H", 0.8333, 0.5, 0.3356], ["H", 0.0, 0.8333, 0.3356], ["H", 0.0, 0.3333, 0.3356], ["Si", 0.998, 0.4996, 0.9994], ["Si", 0.1716, 0.8375, 0.998], ["Si", 0.0016, 0.0032, 0.9989], ["Si", 0.1672, 0.3353, 0.0015], ["Si", 0.3345, 0.669, 0.0002], ["Si", 0.3339, 0.1667, 0.0018], ["Si", 0.5007, 0.5013, 0.0007], ["Si", 0.6672, 0.8349, 0.0], ["Si", 0.4993, 0.9999, 0.9991], ["Si", 0.6674, 0.3333, 0.9998], ["Si", 0.8353, 0.6708, 0.9991], ["Si", 0.8312, 0.168, 0.9996], ["C", 0.1666, 0.6678, 0.0126], ["C", 0.3345, 0.0011, 0.0138], ["C", 0.1668, 0.1679, 0.014], ["C", 0.3348, 0.5023, 0.0139], ["C", 0.5007, 0.8344, 0.0135], ["C", 0.5014, 0.335, 0.0136], ["C", 0.6673, 0.6678, 0.0135], ["C", 0.8339, 0.0016, 0.013], ["C", 0.6649, 0.1668, 0.0135], ["C", 0.8329, 0.502, 0.0131], ["C", 0.003, 0.8361, 0.0123], ["C", 0.9996, 0.3338, 0.0136], ["Si", 0.1664, 0.667, 0.0534], ["Si", 0.3334, 0.9998, 0.054], ["Si", 0.1661, 0.1663, 0.0542], ["Si", 0.3338, 0.5007, 0.0543], ["Si", 0.5002, 0.8337, 0.0539], ["Si", 0.5007, 0.3337, 0.0541], ["Si", 0.6668, 0.6669, 0.0539], ["Si", 0.8334, 0.0003, 0.0536], ["Si", 0.6661, 0.1665, 0.0538], ["Si", 0.8333, 0.5006, 0.0536], ["Si", 0.0008, 0.8337, 0.0532], ["Si", 0.9997, 0.3333, 0.054], ["C", 0.1667, 0.5, 0.0675], ["C", 0.3333, 0.8333, 0.0675], ["C", 0.1667, 1.0, 0.0675], ["C", 0.3333, 0.3333, 0.0675], ["C", 0.5, 0.6667, 0.0675], ["C", 0.5, 0.1667, 0.0675], ["C", 0.6667, 0.5, 0.0675], ["C", 0.8333, 0.8333, 0.0675], ["C", 0.6667, 1.0, 0.0675], ["C", 0.8333, 0.3333, 0.0675], ["C", 0.0, 0.6667, 0.0675], ["C", 0.0, 0.1667, 0.0675], ["Si", 0.1667, 0.5, 0.1081], ["Si", 0.3333, 0.8333, 0.1081], ["Si", 0.1667, 1.0, 0.1081], ["Si", 0.3333, 0.3333, 0.1081], ["Si", 0.5, 0.6667, 0.1081], ["Si", 0.5, 0.1667, 0.1081], ["Si", 0.6667, 0.5, 0.1081], ["Si", 0.8333, 0.8333, 0.1081], ["Si", 0.6667, 1.0, 0.1081], ["Si", 0.8333, 0.3333, 0.1081], ["Si", 0.0, 0.6667, 0.1081], ["Si", 0.0, 0.1667, 0.1081], ["C", 0.1667, 0.6667, 0.1217], ["C", 0.3333, 0.0, 0.1217], ["C", 0.1667, 0.1667, 0.1217], ["C", 0.3333, 0.5, 0.1217], ["C", 0.5, 0.8333, 0.1217], ["C", 0.5, 0.3333, 0.1217], ["C", 0.6667, 0.6667, 0.1217], ["C", 0.8333, 0.0, 0.1217], ["C", 0.6667, 0.1667, 0.1217], ["C", 0.8333, 0.5, 0.1217], ["C", 0.0, 0.8333, 0.1217], ["C", 0.0, 0.3333, 0.1217], ["Si", 0.1667, 0.6667, 0.1622], ["Si", 0.3333, 0.0, 0.1622], ["Si", 0.1667, 0.1667, 0.1622], ["Si", 0.3333, 0.5, 0.1622], ["Si", 0.5, 0.8333, 0.1622], ["Si", 0.5, 0.3333, 0.1622], ["Si", 0.6667, 0.6667, 0.1622], ["Si", 0.8333, 0.0, 0.1622], ["Si", 0.6667, 0.1667, 0.1622], ["Si", 0.8333, 0.5, 0.1622], ["Si", 0.0, 0.8333, 0.1622], ["Si", 0.0, 0.3333, 0.1622], ["C", 1.0, 0.5, 0.1756], ["C", 0.1667, 0.8333, 0.1756], ["C", 0.0, 0.0, 0.1756], ["C", 0.1667, 0.3333, 0.1756], ["C", 0.3333, 0.6667, 0.1756], ["C", 0.3333, 0.1667, 0.1756], ["C", 0.5, 0.5, 0.1756], ["C", 0.6667, 0.8333, 0.1756], ["C", 0.5, 1.0, 0.1756], ["C", 0.6667, 0.3333, 0.1756], ["C", 0.8333, 0.6667, 0.1756], ["C", 0.8333, 0.1667, 0.1756], ["Si", 1.0, 0.5, 0.2162], ["Si", 0.1667, 0.8333, 0.2162], ["Si", 0.0, 0.0, 0.2162], ["Si", 0.1667, 0.3333, 0.2162], ["Si", 0.3333, 0.6667, 0.2162], ["Si", 0.3333, 0.1667, 0.2162], ["Si", 0.5, 0.5, 0.2162], ["Si", 0.6667, 0.8333, 0.2162], ["Si", 0.5, 1.0, 0.2162], ["Si", 0.6667, 0.3333, 0.2162], ["Si", 0.8333, 0.6667, 0.2162], ["Si", 0.8333, 0.1667, 0.2162], ["C", 0.1667, 0.6667, 0.2298], ["C", 0.3333, 0.0, 0.2298], ["C", 0.1667, 0.1667, 0.2298], ["C", 0.3333, 0.5, 0.2298], ["C", 0.5, 0.8333, 0.2298], ["C", 0.5, 0.3333, 0.2298], ["C", 0.6667, 0.6667, 0.2298], ["C", 0.8333, 0.0, 0.2298], ["C", 0.6667, 0.1667, 0.2298], ["C", 0.8333, 0.5, 0.2298], ["C", 0.0, 0.8333, 0.2298], ["C", 0.0, 0.3333, 0.2298], ["H", 0.1667, 0.6667, 0.2527], ["H", 0.3333, 0.0, 0.2527], ["H", 0.1667, 0.1667, 0.2527], ["H", 0.3333, 0.5, 0.2527], ["H", 0.5, 0.8333, 0.2527], ["H", 0.5, 0.3333, 0.2527], ["H", 0.6667, 0.6667, 0.2527], ["H", 0.8333, 0.0, 0.2527], ["H", 0.6667, 0.1667, 0.2527], ["H", 0.8333, 0.5, 0.2527], ["H", 0.0, 0.8333, 0.2527], ["H", 0.0, 0.3333, 0.2527], ["O", 0.155, 0.1342, 0.778], ["O", 0.8303, 0.3063, 0.6771], ["O", 0.3287, 0.9438, 0.6776], ["In", 0.3199, 0.0716, 0.7798], ["In", 0.141, 0.4102, 0.8271], ["In", 0.9843, 0.7732, 0.7725], ["O", 0.1708, 0.4261, 0.6785], ["O", 0.851, 0.9935, 0.8985], ["In", 0.1994, 0.8429, 0.713], ["O", 0.0016, 0.5086, 0.625], ["O", 0.2508, 0.7489, 0.7476], ["O", 0.9087, 0.3109, 0.8591], ["In", 0.447, 0.8515, 0.6611], ["In", 0.5182, 0.1568, 0.8768], ["O", 0.8873, 0.6165, 0.855], ["O", 0.3373, 0.6703, 0.9646], ["O", 0.1919, 0.5109, 0.7828], ["In", 0.9894, 0.2051, 0.889], ["O", 0.6921, 0.6953, 0.9136], ["O", 0.3298, 0.1765, 0.9665], ["O", 0.9414, 0.3399, 0.7311], ["O", 0.1779, 0.1997, 0.9115], ["O", 0.4987, 0.4999, 0.6218], ["O", 0.6668, 0.831, 0.9648], ["In", 0.4578, 0.2058, 0.7105], ["O", 0.444, 0.7713, 0.706], ["O", 0.802, 0.4504, 0.9151], ["In", 0.5038, 0.6786, 0.936], ["In", 0.9897, 0.6814, 0.6505], ["In", 0.6255, 0.468, 0.6525], ["O", 0.6797, 0.3482, 0.6216], ["O", 0.9909, 0.0106, 0.6234], ["O", 0.9842, 0.3367, 0.9196], ["Nb", 0.3441, 0.8837, 0.9328], ["O", 0.1823, 0.3447, 0.9661], ["O", 0.818, 0.1758, 0.9652], ["In", 0.6796, 0.5141, 0.9367], ["In", 0.2126, 0.0327, 0.6548], ["In", 0.9994, 0.3361, 0.6497], ["O", 0.4591, 0.3226, 0.7747], ["O", 0.3674, 0.0244, 0.9078], ["O", 0.0074, 0.0149, 0.964], ["In", 0.646, 0.9237, 0.8796], ["Nb", 0.7962, 0.2933, 0.934], ["In", 0.8483, 0.8775, 0.9373], ["O", 0.1752, 0.3562, 0.8679], ["O", 0.5116, 0.7209, 0.7614], ["O", 0.1648, 0.8658, 0.7974], ["O", 0.987, 0.487, 0.9648], ["O", 0.3246, 0.4852, 0.9187], ["O", 0.6617, 0.3466, 0.7286], ["O", 0.6663, 0.0102, 0.6703], ["O", 0.9918, 0.8846, 0.6686], ["Nb", 0.9514, 0.0763, 0.776], ["Nb", 0.8361, 0.9532, 0.6539], ["O", 0.0597, 0.5536, 0.824], ["O", 0.3739, 0.0278, 0.7391], ["In", 0.2351, 0.7186, 0.7941], ["O", 0.6893, 0.8534, 0.624], ["O", 0.4901, 0.5152, 0.6786], ["O", 0.7491, 0.0113, 0.7917], ["O", 0.5379, 0.2577, 0.6702], ["Nb", 0.3569, 0.3767, 0.8812], ["Nb", 0.3007, 0.2963, 0.9411], ["O", 0.6827, 0.8197, 0.8436], ["In", 0.6538, 0.7778, 0.7975], ["Nb", 0.4647, 0.8613, 0.7455], ["In", 0.859, 0.7613, 0.7052], ["In", 0.338, 0.4927, 0.6491], ["O", 0.3311, 0.1764, 0.6236], ["O", 0.469, 0.356, 0.9157], ["O", 0.9485, 0.0997, 0.7367], ["O", 0.4492, 0.8972, 0.7883], ["O", 0.3522, 0.6789, 0.6277], ["In", 0.6687, 0.4767, 0.7623], ["Nb", 0.8562, 0.4333, 0.8416], ["O", 0.6544, 0.3527, 0.853], ["O", 0.6954, 0.6507, 0.7367], ["O", 0.8333, 0.167, 0.6237], ["O", 0.487, 0.9895, 0.9645], ["O", 0.8986, 0.56, 0.7619], ["In", 0.6218, 0.0901, 0.8096], ["O", 0.2484, 0.149, 0.6946], ["O", 0.1956, 0.8506, 0.9635], ["O", 0.0333, 0.8626, 0.7324], ["O", 0.3292, 0.4046, 0.8177], ["O", 0.6317, 0.0304, 0.7365], ["O", 0.7826, 0.3317, 0.8042], ["O", 0.0646, 0.6521, 0.6908], ["O", 0.8823, 0.8766, 0.7882], ["In", 0.874, 0.4673, 0.7082], ["O", 0.4945, 0.4945, 0.9647], ["O", 0.4998, 0.8433, 0.9133], ["O", 0.819, 0.6562, 0.6236], ["O", 0.162, 0.8421, 0.625], ["O", 0.8308, 0.6811, 0.9641], ["In", 0.9596, 0.4049, 0.773], ["O", 0.4971, 0.9989, 0.624], ["In", 0.4977, 0.3539, 0.8216], ["In", 0.2934, 0.38, 0.7739], ["In", 0.7278, 0.6622, 0.8552], ["O", 0.5809, 0.032, 0.853], ["O", 0.37, 0.2298, 0.8634], ["In", 0.1433, 0.2591, 0.7059], ["O", 0.3169, 0.4113, 0.7313], ["O", 0.1655, 0.3415, 0.6228], ["O", 0.671, 0.3359, 0.9644], ["O", 0.6602, 0.5782, 0.807], ["O", 0.2092, 0.7122, 0.9157], ["O", 0.9988, 0.2498, 0.7965], ["O", 0.4586, 0.1424, 0.8146], ["In", 0.6521, 0.1787, 0.6483], ["In", 0.7977, 0.1384, 0.708], ["O", 0.8001, 0.5746, 0.68], ["In", 0.4986, 0.6104, 0.7171], ["In", 0.1542, 0.5239, 0.9365], ["O", 0.9522, 0.1304, 0.6769], ["O", 0.7318, 0.8192, 0.682], ["O", 0.6776, 0.1574, 0.9078], ["O", 0.5102, 0.5351, 0.8663]]}, "structure_after_r2scan": {"lattice_angstrom": [[9.228, 5.328, 0.0], [-9.228, 5.328, 0.0], [0.0, 0.0, 46.578]], "sites_fractional": [["Si", 0.9994, 0.5004, 0.5889], ["Si", 0.1654, 0.8345, 0.5894], ["Si", 0.9985, 0.0007, 0.5881], ["Si", 0.1655, 0.332, 0.5872], ["Si", 0.3367, 0.6691, 0.5905], ["Si", 0.3317, 0.1667, 0.5892], ["Si", 0.5007, 0.499, 0.587], ["Si", 0.6697, 0.8353, 0.5884], ["Si", 0.4972, 0.9982, 0.5885], ["Si", 0.6682, 0.3356, 0.587], ["Si", 0.8302, 0.6645, 0.5886], ["Si", 0.8323, 0.1652, 0.5877], ["C", 0.1687, 0.6678, 0.5766], ["C", 0.3318, 0.9996, 0.5754], ["C", 0.1658, 0.1661, 0.5747], ["C", 0.3332, 0.5016, 0.5754], ["C", 0.5006, 0.833, 0.5758], ["C", 0.4994, 0.3322, 0.5745], ["C", 0.6663, 0.6676, 0.5748], ["C", 0.8332, 0.0005, 0.5743], ["C", 0.6651, 0.1655, 0.575], ["C", 0.8352, 0.5015, 0.5743], ["C", 0.9986, 0.8329, 0.5755], ["C", 0.9987, 0.3336, 0.575], ["Si", 0.1673, 0.6669, 0.5351], ["Si", 0.3327, 0.9999, 0.5347], ["Si", 0.1664, 0.1661, 0.5343], ["Si", 0.3333, 0.5009, 0.5345], ["Si", 0.4998, 0.8328, 0.5347], ["Si", 0.4995, 0.3326, 0.5342], ["Si", 0.6669, 0.6671, 0.5343], ["Si", 0.8333, 0.9999, 0.5341], ["Si", 0.6661, 0.1661, 0.5344], ["Si", 0.834, 0.5005, 0.5342], ["Si", 0.9997, 0.8332, 0.5347], ["Si", 0.9994, 0.3334, 0.5343], ["C", 0.1667, 0.5, 0.5209], ["C", 0.3333, 0.8333, 0.5209], ["C", 0.1667, 1.0, 0.5209], ["C", 0.3333, 0.3333, 0.5209], ["C", 0.5, 0.6667, 0.5209], ["C", 0.5, 0.1667, 0.5209], ["C", 0.6667, 0.5, 0.5209], ["C", 0.8333, 0.8333, 0.5209], ["C", 0.6667, 1.0, 0.5209], ["C", 0.8333, 0.3333, 0.5209], ["C", 0.0, 0.6667, 0.5209], ["C", 0.0, 0.1667, 0.5209], ["Si", 0.1667, 0.5, 0.4802], ["Si", 0.3333, 0.8333, 0.4802], ["Si", 0.1667, 1.0, 0.4802], ["Si", 0.3333, 0.3333, 0.4802], ["Si", 0.5, 0.6667, 0.4802], ["Si", 0.5, 0.1667, 0.4802], ["Si", 0.6667, 0.5, 0.4802], ["Si", 0.8333, 0.8333, 0.4802], ["Si", 0.6667, 1.0, 0.4802], ["Si", 0.8333, 0.3333, 0.4802], ["Si", 0.0, 0.6667, 0.4802], ["Si", 0.0, 0.1667, 0.4802], ["C", 0.1667, 0.6667, 0.4667], ["C", 0.3333, 0.0, 0.4667], ["C", 0.1667, 0.1667, 0.4667], ["C", 0.3333, 0.5, 0.4667], ["C", 0.5, 0.8333, 0.4667], ["C", 0.5, 0.3333, 0.4667], ["C", 0.6667, 0.6667, 0.4667], ["C", 0.8333, 0.0, 0.4667], ["C", 0.6667, 0.1667, 0.4667], ["C", 0.8333, 0.5, 0.4667], ["C", 0.0, 0.8333, 0.4667], ["C", 0.0, 0.3333, 0.4667], ["Si", 0.1667, 0.6667, 0.4262], ["Si", 0.3333, 0.0, 0.4262], ["Si", 0.1667, 0.1667, 0.4262], ["Si", 0.3333, 0.5, 0.4262], ["Si", 0.5, 0.8333, 0.4262], ["Si", 0.5, 0.3333, 0.4262], ["Si", 0.6667, 0.6667, 0.4262], ["Si", 0.8333, 0.0, 0.4262], ["Si", 0.6667, 0.1667, 0.4262], ["Si", 0.8333, 0.5, 0.4262], ["Si", 0.0, 0.8333, 0.4262], ["Si", 0.0, 0.3333, 0.4262], ["C", 1.0, 0.5, 0.4128], ["C", 0.1667, 0.8333, 0.4128], ["C", 0.0, 0.0, 0.4128], ["C", 0.1667, 0.3333, 0.4128], ["C", 0.3333, 0.6667, 0.4128], ["C", 0.3333, 0.1667, 0.4128], ["C", 0.5, 0.5, 0.4128], ["C", 0.6667, 0.8333, 0.4128], ["C", 0.5, 1.0, 0.4128], ["C", 0.6667, 0.3333, 0.4128], ["C", 0.8333, 0.6667, 0.4128], ["C", 0.8333, 0.1667, 0.4128], ["Si", 1.0, 0.5, 0.3721], ["Si", 0.1667, 0.8333, 0.3721], ["Si", 0.0, 0.0, 0.3721], ["Si", 0.1667, 0.3333, 0.3721], ["Si", 0.3333, 0.6667, 0.3721], ["Si", 0.3333, 0.1667, 0.3721], ["Si", 0.5, 0.5, 0.3721], ["Si", 0.6667, 0.8333, 0.3721], ["Si", 0.5, 1.0, 0.3721], ["Si", 0.6667, 0.3333, 0.3721], ["Si", 0.8333, 0.6667, 0.3721], ["Si", 0.8333, 0.1667, 0.3721], ["C", 0.1667, 0.6667, 0.3586], ["C", 0.3333, 0.0, 0.3586], ["C", 0.1667, 0.1667, 0.3586], ["C", 0.3333, 0.5, 0.3586], ["C", 0.5, 0.8333, 0.3586], ["C", 0.5, 0.3333, 0.3586], ["C", 0.6667, 0.6667, 0.3586], ["C", 0.8333, 0.0, 0.3586], ["C", 0.6667, 0.1667, 0.3586], ["C", 0.8333, 0.5, 0.3586], ["C", 0.0, 0.8333, 0.3586], ["C", 0.0, 0.3333, 0.3586], ["H", 0.1667, 0.6667, 0.3356], ["H", 0.3333, 0.0, 0.3356], ["H", 0.1667, 0.1667, 0.3356], ["H", 0.3333, 0.5, 0.3356], ["H", 0.5, 0.8333, 0.3356], ["H", 0.5, 0.3333, 0.3356], ["H", 0.6667, 0.6667, 0.3356], ["H", 0.8333, 0.0, 0.3356], ["H", 0.6667, 0.1667, 0.3356], ["H", 0.8333, 0.5, 0.3356], ["H", 0.0, 0.8333, 0.3356], ["H", 0.0, 0.3333, 0.3356], ["Si", 0.997, 0.497, 0.9993], ["Si", 0.1707, 0.8352, 0.9983], ["Si", 0.0017, 0.0016, 0.9991], ["Si", 0.1663, 0.3332, 0.0017], ["Si", 0.3333, 0.6667, 0.0003], ["Si", 0.3336, 0.1649, 0.0021], ["Si", 0.4998, 0.4987, 0.001], ["Si", 0.6662, 0.8319, 0.9998], ["Si", 0.4986, 0.9972, 0.9992], ["Si", 0.667, 0.33, 0.0003], ["Si", 0.8348, 0.6684, 0.9993], ["Si", 0.8303, 0.1652, 0.9999], ["C", 0.1655, 0.6655, 0.0125], ["C", 0.3341, 0.9992, 0.0137], ["C", 0.1667, 0.1665, 0.014], ["C", 0.3339, 0.5004, 0.0138], ["C", 0.5002, 0.8321, 0.0133], ["C", 0.5013, 0.3329, 0.0136], ["C", 0.6667, 0.6657, 0.0134], ["C", 0.8332, 0.9992, 0.0127], ["C", 0.6644, 0.1639, 0.0136], ["C", 0.8325, 0.5, 0.0129], ["C", 0.0025, 0.8342, 0.0122], ["C", 0.9988, 0.3317, 0.0135], ["Si", 0.1661, 0.6665, 0.0535], ["Si", 0.3334, 0.9995, 0.054], ["Si", 0.1659, 0.166, 0.0543], ["Si", 0.3336, 0.5004, 0.0543], ["Si", 0.5002, 0.8332, 0.0539], ["Si", 0.5007, 0.3334, 0.0543], ["Si", 0.6666, 0.6664, 0.054], ["Si", 0.8331, 0.9998, 0.0536], ["Si", 0.6658, 0.1658, 0.054], ["Si", 0.8333, 0.5002, 0.0537], ["Si", 0.0007, 0.8334, 0.0534], ["Si", 0.9996, 0.3329, 0.054], ["C", 0.1667, 0.5, 0.0675], ["C", 0.3333, 0.8333, 0.0675], ["C", 0.1667, 1.0, 0.0675], ["C", 0.3333, 0.3333, 0.0675], ["C", 0.5, 0.6667, 0.0675], ["C", 0.5, 0.1667, 0.0675], ["C", 0.6667, 0.5, 0.0675], ["C", 0.8333, 0.8333, 0.0675], ["C", 0.6667, 1.0, 0.0675], ["C", 0.8333, 0.3333, 0.0675], ["C", 0.0, 0.6667, 0.0675], ["C", 0.0, 0.1667, 0.0675], ["Si", 0.1667, 0.5, 0.1081], ["Si", 0.3333, 0.8333, 0.1081], ["Si", 0.1667, 1.0, 0.1081], ["Si", 0.3333, 0.3333, 0.1081], ["Si", 0.5, 0.6667, 0.1081], ["Si", 0.5, 0.1667, 0.1081], ["Si", 0.6667, 0.5, 0.1081], ["Si", 0.8333, 0.8333, 0.1081], ["Si", 0.6667, 1.0, 0.1081], ["Si", 0.8333, 0.3333, 0.1081], ["Si", 0.0, 0.6667, 0.1081], ["Si", 0.0, 0.1667, 0.1081], ["C", 0.1667, 0.6667, 0.1217], ["C", 0.3333, 0.0, 0.1217], ["C", 0.1667, 0.1667, 0.1217], ["C", 0.3333, 0.5, 0.1217], ["C", 0.5, 0.8333, 0.1217], ["C", 0.5, 0.3333, 0.1217], ["C", 0.6667, 0.6667, 0.1217], ["C", 0.8333, 0.0, 0.1217], ["C", 0.6667, 0.1667, 0.1217], ["C", 0.8333, 0.5, 0.1217], ["C", 0.0, 0.8333, 0.1217], ["C", 0.0, 0.3333, 0.1217], ["Si", 0.1667, 0.6667, 0.1622], ["Si", 0.3333, 0.0, 0.1622], ["Si", 0.1667, 0.1667, 0.1622], ["Si", 0.3333, 0.5, 0.1622], ["Si", 0.5, 0.8333, 0.1622], ["Si", 0.5, 0.3333, 0.1622], ["Si", 0.6667, 0.6667, 0.1622], ["Si", 0.8333, 0.0, 0.1622], ["Si", 0.6667, 0.1667, 0.1622], ["Si", 0.8333, 0.5, 0.1622], ["Si", 0.0, 0.8333, 0.1622], ["Si", 0.0, 0.3333, 0.1622], ["C", 1.0, 0.5, 0.1756], ["C", 0.1667, 0.8333, 0.1756], ["C", 0.0, 0.0, 0.1756], ["C", 0.1667, 0.3333, 0.1756], ["C", 0.3333, 0.6667, 0.1756], ["C", 0.3333, 0.1667, 0.1756], ["C", 0.5, 0.5, 0.1756], ["C", 0.6667, 0.8333, 0.1756], ["C", 0.5, 1.0, 0.1756], ["C", 0.6667, 0.3333, 0.1756], ["C", 0.8333, 0.6667, 0.1756], ["C", 0.8333, 0.1667, 0.1756], ["Si", 1.0, 0.5, 0.2162], ["Si", 0.1667, 0.8333, 0.2162], ["Si", 0.0, 0.0, 0.2162], ["Si", 0.1667, 0.3333, 0.2162], ["Si", 0.3333, 0.6667, 0.2162], ["Si", 0.3333, 0.1667, 0.2162], ["Si", 0.5, 0.5, 0.2162], ["Si", 0.6667, 0.8333, 0.2162], ["Si", 0.5, 1.0, 0.2162], ["Si", 0.6667, 0.3333, 0.2162], ["Si", 0.8333, 0.6667, 0.2162], ["Si", 0.8333, 0.1667, 0.2162], ["C", 0.1667, 0.6667, 0.2298], ["C", 0.3333, 0.0, 0.2298], ["C", 0.1667, 0.1667, 0.2298], ["C", 0.3333, 0.5, 0.2298], ["C", 0.5, 0.8333, 0.2298], ["C", 0.5, 0.3333, 0.2298], ["C", 0.6667, 0.6667, 0.2298], ["C", 0.8333, 0.0, 0.2298], ["C", 0.6667, 0.1667, 0.2298], ["C", 0.8333, 0.5, 0.2298], ["C", 0.0, 0.8333, 0.2298], ["C", 0.0, 0.3333, 0.2298], ["H", 0.1667, 0.6667, 0.2527], ["H", 0.3333, 0.0, 0.2527], ["H", 0.1667, 0.1667, 0.2527], ["H", 0.3333, 0.5, 0.2527], ["H", 0.5, 0.8333, 0.2527], ["H", 0.5, 0.3333, 0.2527], ["H", 0.6667, 0.6667, 0.2527], ["H", 0.8333, 0.0, 0.2527], ["H", 0.6667, 0.1667, 0.2527], ["H", 0.8333, 0.5, 0.2527], ["H", 0.0, 0.8333, 0.2527], ["H", 0.0, 0.3333, 0.2527], ["O", 0.1486, 0.1053, 0.7777], ["O", 0.8279, 0.2918, 0.6768], ["O", 0.327, 0.9296, 0.6781], ["In", 0.3192, 0.0497, 0.7795], ["In", 0.135, 0.3832, 0.8266], ["In", 0.9845, 0.7465, 0.7715], ["O", 0.1691, 0.4141, 0.6779], ["O", 0.8521, 0.9802, 0.8995], ["In", 0.2014, 0.8116, 0.7132], ["O", 0.0001, 0.5008, 0.6246], ["O", 0.2503, 0.7238, 0.7491], ["O", 0.9087, 0.2898, 0.8583], ["In", 0.4468, 0.8426, 0.6598], ["In", 0.5193, 0.1376, 0.8772], ["O", 0.8808, 0.5974, 0.8547], ["O", 0.3348, 0.6668, 0.9645], ["O", 0.1883, 0.4872, 0.7835], ["In", 0.9902, 0.1931, 0.8899], ["O", 0.6948, 0.6821, 0.9128], ["O", 0.3301, 0.1732, 0.9666], ["O", 0.9468, 0.3207, 0.7295], ["O", 0.177, 0.1877, 0.9114], ["O", 0.5, 0.4959, 0.622], ["O", 0.666, 0.8237, 0.9643], ["In", 0.4523, 0.1769, 0.71], ["O", 0.4418, 0.7588, 0.7072], ["O", 0.7904, 0.4363, 0.9148], ["In", 0.4988, 0.6677, 0.9366], ["In", 0.9872, 0.6692, 0.6497], ["In", 0.6199, 0.4545, 0.6529], ["O", 0.6778, 0.3418, 0.6219], ["O", 0.9901, 0.0034, 0.6234], ["O", 0.9811, 0.3307, 0.9187], ["Nb", 0.3406, 0.8737, 0.9338], ["O", 0.1794, 0.3413, 0.9659], ["O", 0.8168, 0.17, 0.9651], ["In", 0.6743, 0.4997, 0.9388], ["In", 0.2123, 0.0204, 0.6546], ["In", 0.9974, 0.3275, 0.6491], ["O", 0.4491, 0.2916, 0.7719], ["O", 0.3656, 0.0124, 0.9082], ["O", 0.0098, 0.0137, 0.9641], ["In", 0.6472, 0.9097, 0.8804], ["Nb", 0.7941, 0.283, 0.9342], ["In", 0.8498, 0.8687, 0.9386], ["O", 0.1757, 0.3336, 0.8671], ["O", 0.5191, 0.706, 0.7626], ["O", 0.1629, 0.8442, 0.7969], ["O", 0.9845, 0.4817, 0.9645], ["O", 0.3225, 0.4757, 0.9181], ["O", 0.6604, 0.3175, 0.7278], ["O", 0.6628, 0.9976, 0.6703], ["O", 0.9884, 0.8714, 0.668], ["Nb", 0.9457, 0.0474, 0.7759], ["Nb", 0.8352, 0.9396, 0.6535], ["O", 0.0646, 0.538, 0.8257], ["O", 0.3735, 0.001, 0.7391], ["In", 0.2348, 0.6971, 0.7955], ["O", 0.6868, 0.8479, 0.6239], ["O", 0.4826, 0.4993, 0.6786], ["O", 0.748, 0.9825, 0.7947], ["O", 0.5327, 0.2421, 0.6702], ["Nb", 0.357, 0.3527, 0.8806], ["Nb", 0.2946, 0.2879, 0.9416], ["O", 0.6876, 0.7939, 0.8468], ["In", 0.6581, 0.7485, 0.8004], ["Nb", 0.4677, 0.842, 0.7471], ["In", 0.8564, 0.747, 0.7046], ["In", 0.3358, 0.4829, 0.6482], ["O", 0.3276, 0.1701, 0.6238], ["O", 0.4642, 0.3449, 0.9161], ["O", 0.9369, 0.0703, 0.7371], ["O", 0.4475, 0.8761, 0.7897], ["O", 0.351, 0.6716, 0.6273], ["In", 0.6624, 0.4506, 0.7606], ["Nb", 0.8575, 0.417, 0.8415], ["O", 0.6557, 0.3279, 0.8527], ["O", 0.6889, 0.6225, 0.7343], ["O", 0.831, 0.1617, 0.6233], ["O", 0.4869, 0.9837, 0.9644], ["O", 0.8977, 0.5346, 0.7589], ["In", 0.6241, 0.0702, 0.8101], ["O", 0.2465, 0.1363, 0.6947], ["O", 0.1936, 0.8466, 0.9634], ["O", 0.0335, 0.834, 0.7312], ["O", 0.3245, 0.3752, 0.8172], ["O", 0.6349, 0.0112, 0.7381], ["O", 0.7889, 0.318, 0.804], ["O", 0.0652, 0.6307, 0.6891], ["O", 0.878, 0.8466, 0.7864], ["In", 0.8738, 0.4515, 0.7079], ["O", 0.493, 0.4898, 0.9647], ["O", 0.4968, 0.8298, 0.9132], ["O", 0.8186, 0.6529, 0.6235], ["O", 0.1612, 0.8348, 0.6249], ["O", 0.8298, 0.6759, 0.9639], ["In", 0.9593, 0.381, 0.7716], ["O", 0.4949, 0.9929, 0.6238], ["In", 0.5032, 0.3399, 0.8211], ["In", 0.2865, 0.351, 0.7736], ["In", 0.7354, 0.6523, 0.8677], ["O", 0.5767, 0.0093, 0.8531], ["O", 0.368, 0.2044, 0.8635], ["In", 0.1409, 0.2474, 0.7049], ["O", 0.3061, 0.398, 0.7315], ["O", 0.163, 0.3349, 0.6223], ["O", 0.6694, 0.3274, 0.9647], ["O", 0.6542, 0.5452, 0.8017], ["O", 0.2059, 0.7034, 0.916], ["O", 0.9945, 0.225, 0.7957], ["O", 0.4657, 0.129, 0.8132], ["In", 0.6523, 0.1701, 0.6478], ["In", 0.7931, 0.1199, 0.7078], ["O", 0.7994, 0.5592, 0.6796], ["In", 0.4924, 0.5924, 0.7173], ["In", 0.1522, 0.5152, 0.9368], ["O", 0.9493, 0.1164, 0.6767], ["O", 0.7295, 0.8051, 0.6817], ["O", 0.6805, 0.1442, 0.9076], ["O", 0.5137, 0.504, 0.8639]]}, "definitions": "The barrier for holes is the channel's valence edge less the insulator's, and that for electrons is the insulator's conduction edge less the channel's. By our own rule, the glass's valence edge passes over one filled level for every 20 anions, which in oxides usually puts it 0.2 to 0.7 eV under the highest, and with nitrogen can put it further. Its conduction edge passes over up to as many empty levels that are spread over fewer than ten atoms.", "run_times": ["r²SCAN and HSE06 on the channel's crystal (8 atoms): 8 s on 16 vCPUs (Intel Xeon).", "melt, quench and vibrations of the glass with PET-MAD, 6 runs (108 atoms): 2,076 to 2,560 s each on 4 vCPUs (AMD EPYC).", "r²SCAN relaxation of the glass in the DFT code, 6 runs (108 atoms): 312 to 765 s each on 16 vCPUs (AMD EPYC, Intel Xeon).", "levels of the glass in the DFT code, once with HSE06 and twice with dielectric-dependent PBE0, 6 runs (108 atoms): 258 to 495 s each on 16 vCPUs (AMD EPYC).", "melt and quench of the insulator on the channel with PET-MAD, 10 runs (288 atoms): 1,340 to 3,153 s each on 16 vCPUs (AMD EPYC).", "r²SCAN relaxation of the stack in the DFT code, 10 runs (384 atoms): 210 to 680 s each on 16 vCPUs (AMD EPYC, Intel Xeon)."]}